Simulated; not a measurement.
{"formula": "Sc3GaAl", "space_group": "Cmcm", "property": "magnetic ground state among collinear orders", "method": {"name": "r²SCAN", "program": "dft", "known_error": "On metals with no moment on V to Ni or in an f shell in our tests, it told rightly whether a magnet has a net moment or is an antiferromagnet in 4 of 7, gave moments to 7 of 18 that have no magnetic order, and made weak magnets' moments several times too large. Its competing phases and elements may have used any of our builds. Put on one zero, their energies agreed within 0.13 meV per atom in nine of ten, but about one magnetic run in fifty ended in another state."}, "notes": ["The moments are spins alone, and a site's is that within a sphere whose radius is about 0.4 of its atom's shortest bond.", "A label such as Sc1 counts that element's sites, in the structure's order.", "r²SCAN can give a metal moments that are too large, or that the real one lacks, and can choose the wrong order."], "caution": "Some of these results are doubtful; see the notes after them.", "values": {"magnetic_order": "ferromagnetic", "kind_of_order_is_decided_in_this_method": false, "net_moment_μB_per_formula_unit": 1.36, "magnetisation_T": 0.16, "site_moments_μB": {"Sc1": 0.41, "Sc2": -0.06, "Sc3": 0.4}, "spin_polarisation_at_fermi_level_percent": -4, "list_of_orders": [{"order": "parallel spins", "energy_meV_per_magnetic_atom": 0}, {"order": "spins opposed in none of the Sc1–Sc1 pairs at 3.18 Å, none at 4.77 Å, none of the Sc3–Sc3 pairs at 4.77 Å and all of the Sc1–Sc3 pairs at 6.74 Å", "energy_meV_per_magnetic_atom": 3.0}, {"order": "spins opposed in none of the Sc1–Sc1 pairs at 3.18 Å and half at 4.77 Å (0.4 μB on only half of the Sc)", "energy_meV_per_magnetic_atom": 28}]}, "structure": {"cell": {"a": 4.769, "b": 17.741, "c": 4.764}, "sites": [["Sc", "4c", 0, 0.0594, 0.25], ["Sc", "4c", 0, 0.2498, 0.25], ["Sc", "4c", 0, 0.4393, 0.25], ["Ga", "4c", 0, 0.654, 0.25], ["Al", "4c", 0, 0.8462, 0.25]], "relaxed_in": "r²SCAN", "starting_structure": "a calculated one from the Alexandria database"}, "ground_state": {"method": "r²SCAN", "program": "dft", "energy_above_hull_meV_per_atom": 83}, "notes_on_the_results": {"notes": ["By their coarse meshes of k-points, the list's energies can be several meV off.", "The polarisation is averaged over about 0.1 eV, and is negative since it favours the minority spin.", "The magnetic order is undecided, since the lowest states are too close to rank with confidence. One of them has opposed spins and no net moment, and the values are for another.", "This is the lowest state found from 22 collinear starts. The list's distances and energies, per magnetic atom, are from rougher runs with fewer k-points, on the structure relaxed from parallel spins. With the two compared states relaxed and with the full k-points, the best other state lies 2.8 meV per magnetic atom higher. The list leaves out further states, from +32 up. The atoms that count as magnetic here are 2/3 of the Sc."]}}